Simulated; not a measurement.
{"formula": "MnMo2O8", "space_group": "P-1", "property": "refractive index and optical absorption", "method": {"name": "r²SCAN+U+rVV10 by independent particles, moved to HSE06's gap, without excitons, local fields, phonons or spin–orbit coupling", "program": "dft", "known_error": "We have no test on magnets, and in our tests on 54 other crystals with direct gaps over 1.2 eV, it missed the refractive index measured below the gap by 3% on average."}, "notes": ["In a magnet one shift for all transitions is crude, and those within an ion's own shell, which colour many such crystals, are missing. Local fields would lower the index and the absorption most for light polarised perpendicular to its layers. In our tests on four layered semiconductors, that index less the one within the layers was 0.2 to 0.6 too high, so a large birefringence may be half the real one, and a small one many times too small or of the wrong sign.", "The onsets share the error of HSE06's gap. In our tests on 44 magnetic insulators of 3d metals, HSE06 missed the measured gap, mostly an edge of absorption, by 0.7 eV on average, and was usually too wide.", "The remaining notes are on the crystal's structure and ground state.", "In our tests on oxides, the gap in r²SCAN with a U missed measured ones by 0.5 eV on average, and was about as often too wide as too narrow.", "r²SCAN+U+rVV10 can choose the wrong magnetic order, or give one to a crystal that really has none."], "caution": "The crystal's structure or ground state is in some doubt; see the notes after the results.", "structure": {"cell": {"a": 4.739, "b": 5.024, "c": 6.63, "alpha": 65.93, "beta": 79.1, "gamma": 74.49}, "sites": [["Mn", "1a", 0, 0, 0], ["Mo", "2i", 0.2578, 0.3412, 0.1964], ["O", "2i", 0.0992, 0.3744, 0.8436], ["O", "2i", 0.1226, 0.0129, 0.2515], ["O", "2i", 0.3549, 0.3028, 0.4373], ["O", "2i", 0.3666, 0.7486, 0.9703]], "relaxed_in": "r²SCAN+U+rVV10 (U = 1.7 eV on Mn and 2.7 eV on Mo)", "starting_structure": "a calculated one from the Alexandria database"}, "values": {"refractive_index_at_long_wavelengths": 2.29, "electronic_permittivity": 5.23, "refractive_index_at_589_nm": 2.39, "refractive_index_at_589_nm_by_polarisation": {"at 52° from c": 2.21, "at 42° from a": 2.42, "at 13° from b": 2.54}, "birefringence_at_long_wavelengths": 0.278, "birefringence_at_589_nm": 0.325, "abbe_number": 16, "onset_of_direct_absorption_at_1_per_μm_eV": 3.61, "onset_above_band_gap_eV": 0.27, "onset_of_direct_absorption_at_10_per_μm_eV": 3.83, "direct_absorption_at_589_nm_per_μm": 0, "efficiency_of_an_ideal_solar_cell_0.5_μm_thick_by_direct_absorption_percent": 1.0}, "ground_state": {"method": "r²SCAN+U+rVV10", "program": "dft", "energy_above_hull_meV_per_atom": 68, "magnetic_order": "antiferromagnetic", "kind_of_order_is_decided_in_this_method": false}, "notes_on_the_results": {"notes": ["Every transition is moved up by 1.08 eV, which makes the least direct gap 3.38 eV, as in HSE06. The band gap in HSE06 is 3.34 eV, and without phonons nothing is absorbed between the two.", "The transition across r²SCAN+U+rVV10's least direct gap is forbidden or nearly so: its Kane energy 2|p|²/m is under 0.01 eV. The first transition at that point whose mean Kane energy is 1 eV or more lies 1.92 eV higher.", "Some polarisation reaches 1 per μm at 3.56 eV, and at 3.71 eV all of them do, a spread of 0.15 eV. The first polarisation lies at 37° from a and the last at 45° from b, 84° apart.", "Up to 10 eV, the mean ε₂, smoothed, has peaks of 6.8 at 5.9 eV and 5.0 at 9.1 eV.", "The remaining notes are on the crystal's structure and ground state.", "The magnetic order is undecided, since the lowest states are too close to rank with confidence.", "The gap depends on the order: in r²SCAN+U+rVV10 and on the same k-points, another state, with a net moment of 3.0 μB per formula unit, has a gap that is 0.11 eV narrower."]}, "run_times": {"this_property": ["HSE06 single point with band energies (22 atoms, 36 k-points, bands at 7 k-points, spin-polarised): 67 s on 16 vCPUs (AMD EPYC).", "r²SCAN+U+rVV10 single point with independent-particle optics, 2 runs (22 atoms, 160 k-points, spin-polarised): 92 s (1 k-point for the optics, 61 empty bands) and 30 min (92 empty bands) on 16 vCPUs (AMD EPYC).", "Together these used 8.8 vCPU-hours."]}}